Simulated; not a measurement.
{"formula": "C12H18Cl2N2PdS", "space_group": "P-1", "property": "spin–orbit splittings at the band edges", "method": {"name": "r²SCAN with spin–orbit coupling", "program": "dft", "known_error": "In our tests on 11 semiconductors with no atom heavier than tellurium, r²SCAN's split-off energies were typically 5% under the measured ones (in Carrier and Wei, arXiv:cond-mat/0403409), while its gaps are usually too narrow, and its spin splittings have had only one test against measurement (Sakano et al., arXiv:1205.3005)."}, "notes": ["The bands, and so the gap, were made self-consistent with spin–orbit coupling, with no atom moved.", "The crystal has an inversion, which with time reversal keeps every level twofold, so no band's spins are split.", "Coordinates of k are in the reciprocal axes of the conventional cell.", "The remaining notes are on the crystal's structure and ground state.", "In a crystal of molecules, the gap in r²SCAN+rVV10 was typically 35 to 45% narrower than by G₀W₀ in our tests."], "structure": {"cell": {"a": 7.924, "b": 8.323, "c": 11.28, "alpha": 93.62, "beta": 101.94, "gamma": 100.07}, "sites": [["N", "2i", 0.2322, 0.3748, 0.1833], ["N", "2i", 0.2643, 0.0118, 0.4085], ["H", "2i", 0.0937, 0.2467, 0.7576], ["H", "2i", 0.0929, 0.352, 0.5555], ["H", "2i", 0.1191, 0.58, 0.1476], ["H", "2i", 0.1478, 0.7817, 0.6241], ["H", "2i", 0.1581, 0.4741, 0.018], ["H", "2i", 0.2028, 0.4947, 0.3426], ["H", "2i", 0.2942, 0.2559, 0.0337], ["H", "2i", 0.3109, 0.3267, 0.3657], ["H", "2i", 0.3708, 0.0142, 0.5914], ["H", "2i", 0.3607, 0.7428, 0.0758], ["H", "2i", 0.3869, 0.7742, 0.2964], ["H", "2i", 0.4016, 0.2272, 0.7289], ["H", "2i", 0.4172, 0.138, 0.2843], ["H", "2i", 0.4184, 0.5118, 0.6798], ["H", "2i", 0.435, 0.0508, 0.1402], ["H", "2i", 0.4822, 0.3517, 0.1453], ["H", "2i", 0.4794, 0.5842, 0.0859], ["H", "2i", 0.4848, 0.4023, 0.565], ["Pd", "2i", 0.0095, 0.7879, 0.8359], ["C", "2i", 0.0047, 0.8088, 0.3225], ["C", "2i", 0.0067, 0.7512, 0.4355], ["C", "2i", 0.1395, 0.8243, 0.5346], ["C", "2i", 0.1374, 0.9389, 0.3153], ["C", "2i", 0.2137, 0.5197, 0.1132], ["C", "2i", 0.2647, 0.9542, 0.5166], ["C", "2i", 0.3025, 0.4338, 0.3152], ["C", "2i", 0.3491, 0.2799, 0.1316], ["C", "2i", 0.36, 0.1214, 0.1867], ["C", "2i", 0.3873, 0.6396, 0.1275], ["C", "2i", 0.4683, 0.6969, 0.2616], ["C", "2i", 0.4788, 0.5526, 0.3383], ["S", "2i", 0.1386, 1.0035, 0.1655], ["Cl", "2i", 0.1664, 0.5809, 0.8048], ["Cl", "2i", 0.2631, 0.986, 0.8701]], "relaxed_in": "r²SCAN+rVV10", "starting_structure": "a measured one from the Crystallography Open Database"}, "values": {"r²SCAN_gap_without_the_coupling_eV": 2.33, "r²SCAN_gap_with_the_coupling_eV": 2.3, "valence_top_at": "zone-boundary point k = (0.5, 0, −0.5)", "conduction_bottom_at": "zone-boundary point k = (0, 0.5, −0.5)", "valence_spin_splitting_meV": 0, "valence_spin_splitting_coefficient_α_eV_Å": 0, "conduction_spin_splitting_meV": 0, "conduction_spin_splitting_coefficient_α_eV_Å": 0}, "ground_state": {"method": "r²SCAN+rVV10", "program": "dft", "energy_above_hull_meV_per_atom": 198, "magnetic_order": "none"}, "notes_on_the_results": {"notes": ["Without the coupling, neither edge is a threefold level that lies clear of the other bands, so no split-off energy is given."]}, "run_times": {"this_property": ["r²SCAN single point, 2 runs (72 atoms): 11 s (18 k-points) and 15 s (72 k-points) on 16 vCPUs.", "r²SCAN single point with band energies, 3 runs (72 atoms, 18 k-points): from 12 s (bands at 36 k-points) to 29 s (bands at 66 k-points) on 16 vCPUs, summing to 53 s.", "r²SCAN+SOC single point with band energies (72 atoms, 18 k-points, with a search for the band edges over many further k-points): 48 s on 16 vCPUs (Intel Xeon).", "Together these used 34 vCPU-minutes."]}}